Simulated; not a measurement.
{"material": "amorphous Si₇₇Zn₂₃ oxide", "nominal_atomic_percent": {"O": 63.9, "Si": 27.8, "Zn": 8.3}, "how_its_cells_were_made": "The learned potential PET-MAD-S 1.6 cooled 6 melts of about 101 atoms (starting temperature 3800 to 4300 K) at 83 to 96 K/ps, with its pressure corrected to DFT's, to 45% of their starting temperature, and then to 300 K in a few ps. VASP, in r²SCAN+rVV10 without spin, then relaxed each glass's atoms and volume at 0 K. Springs kept the hot anions from pairing. So fast a quench leaves more disorder than a real glass has, and the composition may really crystallise or unmix.", "cell": "Number 2 of 6. One cell's values scatter about the glass's.", "atoms_in_the_cell": {"O": 65, "Si": 28, "Zn": 9}, "structure": {"method": "A learned potential's quench, last relaxed in r²SCAN+rVV10 by our DFT code.", "cubic_cell_side_angstrom": 11.428, "positions_angstrom": {"O": [[7.79, 2.23, 4.13], [10.95, 2.92, 2.82], [6.38, 9.81, 11.2], [6.8, 3.49, 11.2], [0.46, 9.85, 11.38], [4.25, 3.07, 0.41], [6.25, 4.59, 8.83], [3.82, 4.19, 4.07], [4.96, 6.32, 3.34], [8.25, 3.68, 6.75], [0.22, 0.8, 7.03], [6.13, 9.69, 8.63], [5.26, 7.75, 7.05], [9.67, 10.51, 6.86], [5.83, 10.64, 2.23], [6.1, 1.63, 1.46], [5.43, 1.0, 3.99], [1.67, 4.06, 6.48], [5.81, 4.15, 2.24], [10.91, 11.12, 9.26], [9.7, 7.57, 2.78], [5.06, 10.23, 6.27], [9.1, 9.45, 4.45], [2.39, 9.45, 1.86], [7.58, 11.36, 5.33], [10.65, 5.36, 1.85], [9.99, 4.84, 4.43], [0.67, 0.42, 3.65], [4.03, 5.65, 11.21], [3.14, 7.7, 8.55], [1.06, 4.91, 3.75], [0.53, 7.61, 1.39], [9.72, 6.53, 8.98], [9.72, 7.21, 0.15], [8.03, 9.34, 1.89], [1.39, 2.65, 8.55], [0.4, 5.08, 9.38], [0.29, 2.49, 5.24], [3.68, 0.71, 1.93], [2.04, 2.56, 3.18], [5.42, 7.59, 10.15], [2.7, 4.76, 1.8], [6.05, 1.85, 6.28], [6.39, 4.63, 4.85], [0.09, 6.42, 7.03], [3.33, 6.11, 6.43], [9.24, 1.39, 8.0], [7.83, 5.72, 10.61], [0.58, 7.68, 9.3], [1.57, 0.74, 10.74], [2.04, 3.74, 10.89], [8.71, 3.56, 9.28], [10.77, 3.37, 7.32], [1.88, 9.98, 9.21], [7.5, 9.06, 6.49], [5.6, 8.18, 1.67], [2.46, 8.17, 11.06], [4.35, 3.73, 6.85], [2.97, 10.79, 4.64], [7.17, 7.78, 3.74], [4.71, 8.81, 4.09], [7.99, 8.24, 9.87], [2.93, 4.83, 8.69], [2.97, 8.67, 6.09], [2.38, 1.58, 6.39]], "Si": [[2.42, 4.13, 3.26], [10.96, 4.51, 3.19], [5.22, 0.68, 2.43], [8.53, 8.55, 3.24], [3.64, 7.55, 7.02], [1.4, 8.83, 0.8], [8.5, 10.15, 5.8], [0.56, 2.03, 3.73], [6.79, 1.3, 4.93], [0.83, 10.89, 10.15], [9.25, 3.02, 7.82], [3.07, 4.63, 7.04], [5.32, 4.76, 3.69], [11.28, 6.41, 8.58], [5.61, 7.76, 3.3], [5.83, 3.13, 0.99], [7.42, 4.3, 9.93], [6.53, 9.55, 1.34], [6.02, 9.21, 7.1], [0.95, 2.46, 6.88], [3.93, 9.66, 5.22], [2.0, 8.39, 9.46], [10.35, 0.23, 7.82], [1.6, 4.02, 9.34], [10.5, 6.94, 1.52], [3.23, 4.38, 0.35], [8.84, 6.92, 10.26], [6.48, 8.79, 9.93]], "Zn": [[2.9, 1.4, 0.34], [4.18, 1.86, 6.25], [4.91, 5.77, 9.47], [1.42, 0.12, 5.56], [11.17, 4.9, 6.02], [4.26, 7.53, 0.28], [8.32, 3.9, 4.77], [2.26, 11.04, 2.82], [6.29, 3.84, 6.83]]}}, "density": {"method": "The volume that VASP's r²SCAN+rVV10 gave after the learned potential's quench.", "known_error": "It was 4% from the measured density (root mean square) in 45 oxide glasses and dense films.", "g_per_cm3": 2.69}, "thermal_conductivity": {"method": "Calculated by the harmonic theory of Allen and Feldman, in r²SCAN+rVV10 without spin, by our plane-wave PAW DFT code. That relaxed the cell's atoms again at its volume, to 0.003 eV/Å, and found its force constants by perturbation theory, at 500 eV and Γ. They were interpolated to 4×4×4 wavevectors, with the long-ranged forces of the Born charges. A mode's diffusivity sums its couplings to the others by the heat flux, and we gave that sum's delta function a Gaussian's standard deviation of 1.4 meV, which is four spacings of the lower half of the modes. The modes have Bose–Einstein statistics, and the structure is frozen at every temperature. Anharmonicity, the long free paths of sound waves, any electrons' heat and a film's interfaces are left out.", "known_error": "It usually reads low, and it failed its check on films. For about 55 bulk oxide glasses at room temperature, it gave a median 0.8 of the measured value, and 0.65 to 1.1 for eight in ten. About a quarter of those were measured as diffusivities, which we multiplied by our own heat capacities. For 19 oxide and nitride films the median was 0.8 too, but that range was 0.5 to 1.6, and it predicted the changes between one laboratory's films no better than assuming none. In–Zn and In–Ga–Zn oxides read 0.45 to 0.75, and no oxide of Hf or Zr could be checked. Other temperatures are nearly unchecked, and the cold values can be much lower still, as Si₃N₄'s was at 100 K.", "at_300_k_w_per_m_k": 0.761, "along_x_y_and_z_at_300_k_w_per_m_k": [0.756, 0.688, 0.84], "by_temperature_w_per_m_k": {"100 K": 0.392, "150 K": 0.535, "200 K": 0.635, "250 K": 0.707, "300 K": 0.761, "400 K": 0.836, "500 K": 0.883, "600 K": 0.913}}, "dielectric_response": {"method": "Perturbation theory in r²SCAN+rVV10 by our DFT code, on a shifted 2×2×2 mesh, with the ions' part from the harmonic modes at Γ. One soft mode can dominate that part in a cell.", "known_error": "These weren't themselves checked against measurements. In 356 oxide cells both constants were a median 2% above those of a method in VASP, whose static constant erred by about 25% against measured oxides. That one was 1.6 to 1.8 times too high for five of nine films with much La or Zr, and only 0.4 to 0.6 of the four highest measured constants, those of Nb₂O₅, SrTa₂O₆, LaLuO₃ and a bismuth borate.", "electronic_dielectric_constant": 2.32, "static_dielectric_constant": 4.85, "mean_born_charges_e": {"O": -1.65, "Si": 3.19, "Zn": 1.98}}, "run_times": ["r²SCAN+rVV10 relaxation, perturbation theory with a field and Allen–Feldman sums in our DFT code (102 atoms): 473 s on 16 vCPUs (AMD EPYC)."]}